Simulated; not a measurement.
{"formula": "Ba2MgWO6", "space_group": "Fm-3m", "property": "point defect", "of": {"defect": "Ba on Mg's site"}, "method": {"name": "HSE06 supercell at one k-point, with the atoms held where r²SCAN left them after a search in PBEsol, and corrected for its size", "program": "VASP 6.6.1, with our DFT code for the band gap and the permittivities, and pydefect 0.10.1 for the correction", "known_error": "This sort of defect wasn't checked systematically, but donors' levels deeper than 0.1 eV were 0.3 eV from measured ones on average, and anion vacancies' 0.5 eV."}, "notes": ["An electron that might trap itself beside it wasn't sought. This Ba has no valence electron left to give once the defect's charge is 0, so at +2 the further holes are on the host's atoms. Only the nearest neighbours are listed, so longer bonds may be left out.", "The remaining notes are on the crystal's structure and ground state.", "In a wide-gap oxide of Ti, V, Nb, Ta, Mo or W, the gap in r²SCAN is typically 0 to 15% below the measured edge of absorption, by our tests."], "caution": "Some of these results are doubtful; see the notes after them.", "values": {"host_band_gap_eV": 4.32, "stable_charges": [2, 0], "transition_levels": [{"charges": "+2/0", "above_valence_band_eV": 1.29, "below_conduction_band_eV": 3.03}]}, "structure": {"cell": {"a": 8.113}, "sites": [["Ba", "8c", 0.25, 0.25, 0.25], ["Mg", "4a", 0, 0, 0], ["W", "4b", 0.5, 0.5, 0.5], ["O", "24e", 0.262, 0, 0]], "relaxed_in": "r²SCAN", "starting_structure": "a measured one from the Crystallography Open Database"}, "ground_state": {"method": "r²SCAN", "program": "our DFT code", "energy_above_hull_meV_per_atom": 0, "magnetic_order": "none"}, "notes_on_the_results": {"notes": ["Charges from +2 to −2 were calculated, in a supercell of 60 atoms whose images lie 9.9 Å apart. There, at one mean-value k-point, away from Γ, VASP relaxed 16 defect structures with PBEsol, and then, with r²SCAN, the best at each charge that the defect held. A relaxation stops, often at its first step in the second functional, once it is predicted to gain under 4 meV more in the first or 8 meV in the second, and that gain is counted. One that runs out of steps may have up to 50 meV left. The size correction (after Kumagai and Oba) uses a static permittivity of 21.", "VASP then ran HSE06 on four of the defect's structures and on the perfect cell, with the atoms held. Those are the states that were stable in r²SCAN or might become so, and the hybrid hasn't tested any other charge. The valence-band top is the perfect cell's highest level, moved by r²SCAN's step from its k-point to the true top, and the gap of 4.3 eV is HSE06's by our DFT code. These values leave out spin–orbit coupling, which narrows the ground state's gap by 0.03 eV.", "As the Fermi level rises through the gap, the defect's charge goes from +2 to 0. (+2/0) lies 1.29 eV above the valence-band top and 3.03 eV below the conduction-band bottom. It takes more than one electron at once (negative U), and there the charge +1 lies 0.27 eV higher. No negative state was found to be stable in the gap.", "Counting from the valence-band top, the study from r²SCAN's energies, in the same gap, has (+2/0) at 1.25 eV.", "At a charge of 0, it has 6 O at 2.34 to 2.38 Å, where Mg had 6 O at 2.13 Å. At a charge of +2, it has 6 O at 2.40 to 2.83 Å, where Mg had 6 O at 2.13 Å, and lies 0.7 Å off the site, and one O atom has moved 1.6 Å away from the defect's site, and two O have formed a bond of 1.48 Å.", "At a charge of +2, HSE06 leaves a force of 0.9 eV/Å, net of any in the perfect cell, on an atom, so that state might gain up to some tenths of an eV by relaxing.", "In the study in r²SCAN, but for the move of the valence-band top to HSE06's, the last hole at a charge of +2 is bound hardly more deeply, if at all, than one that traps itself in the perfect crystal, which gains 0.46 eV with its self-interaction avoided. So it may belong or pass to the host, and that charge may not be stable. In such a compound of W, HSE06's gap may be too wide as well as too narrow, and the levels' depths err with it."]}, "run_times": {"this_property": ["Our DFT code, HSE06 single point (10 atoms, 4×4×4 k-mesh): 11 s on 16 vCPUs (AMD EPYC).", "Our DFT code, r²SCAN single point with band energies (10 atoms, 5×5×5 k-mesh, bands at 4 k-points): 7 s on 4 vCPUs (Intel Xeon Platinum 8488C).", "Our DFT code, r²SCAN DFPT Γ-point phonons, permittivity and Born charges with their ground state (10 atoms, 4×4×4 k-mesh, further k-points of its own for the field's response): 27 s on 4 vCPUs (AMD EPYC).", "pydefect, finite-size charge corrections, 24 runs: 2 to 4 s each on 4 vCPUs (AMD EPYC), summing to 70 s.", "Its runs, timed or not, include those on the perfect crystal, and the semilocal search for the defect's structures."]}}